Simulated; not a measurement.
{"title": "Selective deposition: HfCl₄ [hafnium tetrachloride] on a layer of the inhibitor BuNH₂ [butylamine] on amorphous Si₃N₄ with 4.3 NH₂ and 4.3 NH per nm²", "layer": {"each_molecule_binds_by": "BuNH₂ → C₄H₁₁N*", "note": "The layer is taken as given here, whether or not it would form and last at a process's temperature."}, "notation": "A star marks what is bound to the surface, and an inhibitor's group is written as its formula in square brackets.", "series": [{"series": "Selective deposition: HfCl₄ [hafnium tetrachloride] on a layer of BuNH₂ [butylamine] on each surface", "what_changes": "the surface"}, {"series": "Selective deposition: each precursor on a layer of BuNH₂ [butylamine] on amorphous Si₃N₄ with 4.3 NH₂ and 4.3 NH per nm²", "what_changes": "the precursor"}, {"series": "Selective deposition: HfCl₄ [hafnium tetrachloride] on a layer of each inhibitor on amorphous Si₃N₄ with 4.3 NH₂ and 4.3 NH per nm²", "what_changes": "the inhibitor"}], "method": {"slab": "The slab was cut from a glass that learned NEP potentials quenched from the melt, and that r²SCAN+rVV10 relaxed to zero stress. Its lower part is held, and the cut bonds there are capped with H. The learned PET-MAD-S 1.6 annealed both the glass and the slab's top, and r²SCAN+rVV10 then chose among several forms. Learned potentials proposed the layer's packing. For this record DFT relaxed all but the 39 held atoms of the slab's 137 (Si₃₁C₈H₅₀N₄₈), in a periodic cell of 10.73 by 10.87 Å at 87° (1.16 nm²) that is 27.5 Å high. Those atoms and that height are the full layer's.", "dft": "Plane-wave PAW DFT, with a cutoff of 510 eV (around which the plane waves fade out), the Γ point alone, Gaussian smearing of 0.01 eV and a dipole correction. Each gas is one molecule in a box, at the same cutoff. Structures were converged on r²SCAN+rVV10's own forces, to 0.05 eV/Å, or at worst 0.1, unless a doubt says otherwise, by our optimiser, in which a learned potential only chooses the next point. Each energy is then a single point with a search for lower electronic states, magnetic ones included. The values in HSE06-D3(BJ), optB88-vdW, rev-vdW-DF2 and ωB97M-V are such single points on r²SCAN+rVV10's structures, and not those methods' own minima or saddles.", "search": "The structures were proposed by the potential PET-MAD (PET-MAD-S 1.6, learned from r²SCAN without spin), with D3(BJ) added. For binding, the whole precursor was dropped on the layer from up to 32 starts, and the lowest were briefly annealed with the layer. A reaction's own start counts as bound too, unless the potential's way in to it has a hump that would hinder it. A lower start behind such a hump is noted, or listed as a reaction if it binds by over 1.8 eV. Each search's energies count from the lowest, in DFT, of a few forms of the layer alone, among them any lower one that it had itself made. These reactions were searched, unless a note says otherwise: the sort that is fastest on the clean face and up to two others, at the roomiest places that the layer leaves, and the likeliest of a few sorts of attack on the inhibitor. For each, the precursor was lowered into the layer from up to 32 starts, held with its bonds half made, and annealed. The lowest structures were climbed to saddles, or scanned along those bonds. Where the top was low, the precursor was also drawn back out by stages, to look for a higher point on its way in. DFT then converged the best path's top and its products, but didn't follow the path between them. A saddle has a negative curvature in DFT along the reacting bonds, and may have soft unstable motions besides. Where none was reached, the top is a structure that springs held, without the springs' energy, which can lie above or below the true saddle. Where the way in has a top too, the values are for the one whose free energy at 500 K is estimated to be higher, and each rate takes whichever is higher by its own method and temperature. A second learned potential also annealed some of the best structures, and its structure is used where DFT found that clearly lower. A lower pose or path, or another reaction altogether, may exist.", "states": "All of these are r²SCAN+rVV10's, unless a key names another method. An atom's number is its place in the cell, and a bonded neighbour is any atom within about 1.3 times the sum of the covalent radii, which at a saddle can be a mere contact. Energies count from the surface before the step, with any arriving gas far away. A slab's gap and edges are those of the whole thin slab at its k-points, surface states and underside included, so they aren't the material's own. The dipole is the whole cell's, and is positive where its positive end is on top. The room above a site is the mean distance to the inhibitors' nearest heavy atom from points 1.5, 3 and 4.5 Å above it, each counted up to 6 Å. Positions are those of the precursor and the atoms that hold it, with the vacuum along +z.", "rates": "Rates are by transition-state theory, from each named method's energies on r²SCAN+rVV10's structures, with a value for each temperature. The spread is the range of the methods' logarithms. rev-vdW-DF2 and optB88-vdW are close kin, so their agreement shows little. Gases are ideal, with their translation, rigid rotation, symmetry number and spin. Vibrations from the clean face are r²SCAN+rVV10's harmonic ones for the same sort of state without the inhibitor, so they leave out any entropy that crowding takes. Estimated vibrations come from a rule of ours, which turns a gas's rigid motions into soft vibrations and is fitted to calculated ones, so their prefactors are only typical ones. On 919 calculated states, most of them outside that fit, it misses the free energy's thermal part by 12% on average (about 13-fold in a rate at 280 °C), and by far more with bulky ligands, so it's shifted to match a like calculated state where there is one. Every site is taken to cover 0.2 nm², to match the calculated one, to ignore its neighbours and to trap each molecule that strikes it while it's empty. Desorption follows from that by detailed balance. “At once” marks a constant over kT/h, about 10¹³ s⁻¹, where this theory fails and no spread is given. A reaction's rate is how fast an unreacted site is converted for good, if that were its only reaction. A product can fall back until its by-product leaves, or until a further step uses it up, which is assumed to take a second. Only the time that a site spends unreacted is counted, so a rate can exceed that step's. The rate includes the wait for a molecule, so it can't exceed the collisions, and methods that all reach that limit may still differ on the barrier. Tunnelling, other conformers and a weakly bound molecule's free gliding are left out, so the spread isn't the whole error. These are single steps on an ideal face, and not rates of growth."}, "known_errors": ["This method's transition states missed our check against measurements: r²SCAN+rVV10 put 18 of 19, mostly of small molecules on silicon and metals, lower against the gas than experiments do, and was off by 0.38 eV on average (76% of their mean size, or 3.7 decades in a rate at 250 °C), and rev-vdW-DF2 by 0.30 eV (59%). A second check judged r²SCAN+rVV10's mean errors by pass marks that we fixed beforehand. Its measurements are mostly of small molecules, and its desorptions mostly of weakly bound ones, near 200 K. The 55 free-energy barriers to desorption from metals were 22% off, mostly too high, which passes, but is no better than guessing one value for all (rev-vdW-DF2 was 30% off, mostly too low, and misses). Without Au and Ag r²SCAN+rVV10's error is 32%, which would miss. The 31 on bare oxides and graphite were 18% off, which passes (rev-vdW-DF2 was 29% off, and misses). The 20 prefactors of desorption were 1.5 decades off, mostly too high, which only just passes, but is no better than guessing one value for all. The 16 free-energy barriers to a first reaction on metals were 26% off, mostly too low, which misses (rev-vdW-DF2 was 26% off, mostly too low, and misses). The 14 free-energy barriers to a layer's decomposition on metals were 51% off, mostly too high, which misses, and is no better than guessing one value for all (rev-vdW-DF2 was 50% off, and misses). The worst was four times too high, in a perfect layer that left its fragments no free site, and 3 more layers gave no value. The 10 chances that a precursor reacts at a collision were 4.2 decades off, too high in 8, which misses, and is no better than guessing one value for all (rev-vdW-DF2 was 4.0 decades off, too high in 8, and misses). About half of those references are our estimates from the dose that saturates a face, whereas the calculation is for its best site. The 12 chances that H₂ or CH₄ reacts at a collision with a metal were 1.6 decades off, too high in 12, which passes (rev-vdW-DF2 was 1.0 decades off, too high in 10, and passes). The 43 full layers' densities were 27% off, which misses. On metals the outcome was right for 42 of 43 molecules that react on heating, and 18 of 27 that leave whole, which misses. Another 5 of its slowest cases hadn't ended. No rate was checked for a precursor of Mo, Ru or Hf, on a native oxide, or for any precursor on a layer.", "The layer is one packing in a small periodic cell, on an ideal slab, and a missing molecule repeats in every cell. A real layer has a range of gaps, and boundaries and dirt, and can spread aside to make room. A co-reactant can also change it, as by hydrolysing a silane's remaining ligands. So these numbers don't say whether a real film grows. No barrier in a layer has been checked against a measurement.", "Forty cases on layers were searched again, from another seed and with twice the effort. In r²SCAN+rVV10, 76 bound states moved by 0.06 eV on average (5% of the binding), and three were lower by 0.2 to 0.9 eV. 126 reactions' tops moved by 0.15 eV (13% of their mean distance from the gas's level): 12 were lower by 0.2 to 1.3 eV, and 14 higher by 0.2 to 1.0. So the fastest rate at 250 °C moved over a hundredfold on 17 of 75 faces. Both searches share their potentials and their rules for sites, and can miss the same path.", "Outside the rates, energies are electronic ones, extrapolated to no smearing, with no zero-point, thermal or entropy terms and no spin–orbit coupling. They hold for this slab and coverage, and the slab's size wasn't varied for this case.", "These are calculated steps on ideal slabs, and no forecast of whether or where a film grows, even where the methods agree. A rule that we built on such steps called 22 of 50 published cases of selective deposition rightly (44%), where always saying “no selectivity” gets 25.", "The Si₃N₄ slab isn't in its lowest form. The values here count from the slab as it was prepared, unless they say otherwise."], "doubts": ["This is one patch of 1.2 nm² of one glass, whose sites differ from each other and from other patches'. Its top has tetrahedra that share an edge, which may be unusually reactive."], "on_the_full_layer": {"the_layer_alone": {"room_above_the_roomiest_site_Å": 4.1, "gap_eV": {"r²SCAN+rVV10": 3.35, "HSE06-D3(BJ)": 3.76}, "band_edges_from_the_vacuum_eV": {"r²SCAN+rVV10": {"highest_filled": -3.84, "lowest_empty": -0.49}, "HSE06-D3(BJ)": {"highest_filled": -4.42, "lowest_empty": -0.66}}, "dipole_e_Å": 0.84}, "binding": {"value": {"quantity": "adsorption energy of the whole precursor, which is negative where it binds", "eV": {"r²SCAN+rVV10": -2.37, "HSE06-D3(BJ)": -2.59, "optB88-vdW": -2.36, "rev-vdW-DF2": -2.09, "ωB97M-V": -2.59}, "agreement": "The slab's 5 methods with dispersion agree on the sign, and span 0.50 eV, or 21% of r²SCAN+rVV10's value."}, "held_by": "bonding of its Hf to the face's N and hydrogen bonding of its Cl to the face's H", "shortest_distances_Å": {"its Cl to the face's H": 2.21, "its Hf to the face's N": 2.34}, "height_of_its_Hf_above_the_undisturbed_layer's_highest_heavy_atom_Å": -1.3, "bader_charge_of_the_bound_molecule_e": -0.17}, "reactions": [{"sort": "exchange of its Cl with the face's N–H", "equation": "N–H* + HfCl₄ → N–HfCl₃* + HCl", "outcome": "Its products lie above any top that was found, so it rises to them.", "values": [{"quantity": "reaction energy with its last product in the gas, from the layer and the gas apart", "eV": {"r²SCAN+rVV10": -1.22, "HSE06-D3(BJ)": -1.43, "optB88-vdW": -1.22, "rev-vdW-DF2": -1.01, "ωB97M-V": -1.51}, "agreement": "The slab's 5 methods with dispersion agree on the sign, and span 0.50 eV, or 41% of r²SCAN+rVV10's value."}], "states": [{"state": "the surface without what leaves", "energy_eV": -1.22, "lengths_Å": {"Hf138–N103": 2.06}, "height_of_its_Hf_above_the_undisturbed_layer's_highest_heavy_atom_Å": -1.8, "bonded_neighbours_Å": {"N103": "H105 1.02, Si71 1.70, Hf138 2.06", "Hf138": "N103 2.06, N91 2.35, N97 2.37, Cl141 2.39, Cl140 2.42, Cl142 2.48"}, "bader_charges_e": {"N103": -1.76, "Hf138": 2.54}, "gap_eV": {"r²SCAN+rVV10": 3.15, "HSE06-D3(BJ)": 4.15}, "dipole_e_Å": -0.11}], "positions_Å": {"the surface without what leaves": "Si71 1.25 1.32 13.33; N91 -1.63 3.06 13.76; N97 1.19 4.70 14.00; N103 0.75 1.83 14.88; H105 1.26 1.37 15.62; Hf138 -0.18 3.53 15.55; Cl140 -1.97 2.56 16.85; Cl141 1.44 3.87 17.29; Cl142 -1.18 5.80 15.71"}, "notes_on_the_results": {"doubts": ["In the learned potential its products didn't keep the equation's bonds while they lay together on the surface, so only their energy apart is given."]}}, {"sort": "an attack at the N that anchors the whole inhibitor, which it carries off", "equation": "[C₄H₁₁N]* + HfCl₄ → [C₄H₁₁N]·HfCl₄*"}], "rates": {"celsius": [150, 250, 350], "gas_pressure_Pa": 10, "log10_collisions_with_a_site_per_second": [4.2, 4.1, 4.1], "the_whole_molecule": {"vibrations": "estimated", "entropy_of_adsorption_J_per_mol_K_at_250_C_and_1_bar": -209, "desorption": {"log10_prefactor_per_second_at_250_C": 18.8, "arrhenius_activation_energy_eV_at_250_C": {"r²SCAN+rVV10": 2.37, "rev-vdW-DF2": 2.09, "optB88-vdW": 2.37, "HSE06-D3(BJ)": 2.59, "ωB97M-V": 2.59}, "log10_rate_constant_per_second": {"r²SCAN+rVV10": [-9.5, -4.1, -0.4], "rev-vdW-DF2": [-6.1, -1.3, 1.9], "optB88-vdW": [-9.4, -4.0, -0.3], "HSE06-D3(BJ)": [-12.1, -6.2, -2.2], "ωB97M-V": [-12.1, -6.2, -2.2], "spread": [6.0, 4.9, 4.1]}}, "log10_share_of_sites_taken_if_it_did_not_react": {"r²SCAN+rVV10": [0.0, 0.0, 0.0], "rev-vdW-DF2": [0.0, 0.0, 0.0], "optB88-vdW": [0.0, 0.0, 0.0], "HSE06-D3(BJ)": [0.0, 0.0, 0.0], "ωB97M-V": [0.0, 0.0, 0.0], "spread": [0.0, 0.0, 0.0]}}, "reactions": [{"equation": "N–H* + HfCl₄ → N–HfCl₃* + HCl", "note": "Its energy rises all the way to its products, with no transition state.", "vibrations": "from the clean face and estimated", "log10_chance_that_a_colliding_molecule_reacts_before_it_leaves": {"r²SCAN+rVV10": [0.0, 0.0, 0.0], "rev-vdW-DF2": [0.0, 0.0, 0.0], "optB88-vdW": [0.0, 0.0, 0.0], "HSE06-D3(BJ)": [0.0, 0.0, 0.0], "ωB97M-V": [0.0, 0.0, 0.0], "spread": [0.0, 0.0, 0.0]}, "log10_rate_per_site_per_second_if_it_were_the_only_reaction": {"r²SCAN+rVV10": [3.4, 4.1, 4.1], "rev-vdW-DF2": [3.9, 4.1, 4.1], "optB88-vdW": [3.4, 4.1, 4.1], "HSE06-D3(BJ)": [3.3, 4.1, 4.1], "ωB97M-V": [3.9, 4.1, 4.1], "spread": [0.6, 0.0, 0.0]}}, {"equation": "[C₄H₁₁N]* + HfCl₄ → [C₄H₁₁N]·HfCl₄*, where the inhibitor's group is in square brackets", "note": "By r²SCAN+rVV10 at 150 °C its product mostly falls back, so its rate rests on the assumed further step, and would be higher if that is quicker.", "vibrations": "estimated", "over_its_transition_state_from_the_bound_molecule": {"log10_prefactor_per_second_at_250_C": 13.1, "log10_rate_constant_per_second": {"r²SCAN+rVV10": [-6.2, -2.6, 0.0], "rev-vdW-DF2": [-4.5, -1.2, 1.1], "optB88-vdW": [-4.8, -1.4, 0.9], "HSE06-D3(BJ)": [-7.3, -3.4, -0.8], "ωB97M-V": [-6.9, -3.1, -0.5], "spread": [2.8, 2.2, 1.9]}}, "log10_rate_per_site_per_second_if_it_were_the_only_reaction": {"r²SCAN+rVV10": [-9.9, -8.0, -6.7], "rev-vdW-DF2": [-8.9, -7.2, -6.0], "optB88-vdW": [-8.8, -7.2, -6.0], "HSE06-D3(BJ)": [-11.1, -9.0, -7.6], "ωB97M-V": [-10.0, -8.1, -6.8], "spread": [2.3, 1.8, 1.6]}}]}}, "on_the_layer_with_one_molecule_missing": {"the_layer_alone": {"room_above_the_roomiest_site_Å": 5.8, "gap_eV": {"r²SCAN+rVV10": 3.77, "HSE06-D3(BJ)": 4.3}, "band_edges_from_the_vacuum_eV": {"r²SCAN+rVV10": {"highest_filled": -4.36, "lowest_empty": -0.59}, "HSE06-D3(BJ)": {"highest_filled": -4.96, "lowest_empty": -0.66}}, "dipole_e_Å": 0.59}, "binding": {"value": {"quantity": "adsorption energy of the whole precursor, which is negative where it binds", "eV": {"r²SCAN+rVV10": -2.71, "HSE06-D3(BJ)": -2.94, "optB88-vdW": -2.68, "rev-vdW-DF2": -2.43, "ωB97M-V": -2.92}, "agreement": "The slab's 5 methods with dispersion agree on the sign, and span 0.51 eV, or 19% of r²SCAN+rVV10's value."}, "held_by": "bonding of its Hf to the face's N, hydrogen bonding of its Cl to the face's H and hydrogen bonding of its Cl to an inhibitor's H", "shortest_distances_Å": {"its Cl to the face's H": 2.15, "its Hf to the face's N": 2.16}, "height_of_its_Hf_above_the_undisturbed_layer's_highest_heavy_atom_Å": -1.9, "bader_charge_of_the_bound_molecule_e": -0.26}, "reactions": [{"sort": "exchange of its Cl with the face's N–H", "equation": "N–H* + HfCl₄ → N–HfCl₃* + HCl"}, {"sort": "an attack at the N that anchors the whole inhibitor, which it carries off", "equation": "[C₄H₁₁N]* + HfCl₄ → [C₄H₁₁N]·HfCl₄", "outcome": "DFT converged a saddle, which in the learned potential leads from the whole precursor to the products. On the way in between the inhibitors, the potential found no hump that lay above both its own top of the reaction and a level 1.1 eV under the gas.", "values": [{"quantity": "energy of the saddle, from the layer and the gas apart", "eV": {"r²SCAN+rVV10": -0.36, "HSE06-D3(BJ)": -0.58, "optB88-vdW": -0.43, "rev-vdW-DF2": -0.23, "ωB97M-V": -0.6}, "agreement": "The slab's 5 methods with dispersion agree on the sign, and span 0.37 eV, or 103% of r²SCAN+rVV10's value."}, {"quantity": "barrier, from the bound precursor to the saddle", "eV": {"r²SCAN+rVV10": 2.35, "HSE06-D3(BJ)": 2.36, "optB88-vdW": 2.26, "rev-vdW-DF2": 2.21, "ωB97M-V": 2.33}, "agreement": "The slab's 5 methods with dispersion span 0.15 eV, or 6% of r²SCAN+rVV10's value."}, {"quantity": "reaction energy with all the products on the surface, from the layer and the gas apart", "eV": {"r²SCAN+rVV10": -0.52, "HSE06-D3(BJ)": -0.72, "optB88-vdW": -0.6, "rev-vdW-DF2": -0.4, "ωB97M-V": -0.76}, "agreement": "The slab's 5 methods with dispersion agree on the sign, and span 0.36 eV, or 69% of r²SCAN+rVV10's value."}, {"quantity": "reaction energy with its last product in the gas, from the layer and the gas apart", "eV": {"r²SCAN+rVV10": 0.7, "HSE06-D3(BJ)": 0.79, "optB88-vdW": 0.73, "rev-vdW-DF2": 0.66, "ωB97M-V": 0.69}, "agreement": "The slab's 5 methods with dispersion agree on the sign, and span 0.13 eV, or 19% of r²SCAN+rVV10's value."}], "states": [{"state": "the reaction's top", "energy_eV": -0.36, "lengths_Å": {"Hf122–N110": 2.6, "N110–Si62": 2.53}, "height_of_its_Hf_above_the_undisturbed_layer's_highest_heavy_atom_Å": -1.4, "bonded_neighbours_Å": {"Si62": "N68 1.63, N94 1.67, N56 1.71", "N110": "H121 1.02, H120 1.02, C109 1.48, Hf122 2.60", "Hf122": "Cl126 2.36, Cl124 2.38, Cl125 2.44, Cl123 2.57, N103 2.42, N70 2.58, N110 2.60"}, "bader_charges_e": {"Si62": 3.08, "N110": -1.29, "Hf122": 2.48}, "gap_eV": {"r²SCAN+rVV10": 3.55, "HSE06-D3(BJ)": 4.55}, "dipole_e_Å": -0.74}, {"state": "the products on the surface", "energy_eV": -0.52, "lengths_Å": {"Hf122–N110": 2.38, "N110–Si62": 3.11}, "height_of_its_Hf_above_the_undisturbed_layer's_highest_heavy_atom_Å": -1.3, "bonded_neighbours_Å": {"Si62": "N68 1.63, N94 1.66, N56 1.70", "N110": "H121 1.02, H120 1.02, C109 1.49, Hf122 2.38", "Hf122": "Cl126 2.35, Cl124 2.43, Cl125 2.47, Cl123 2.57, N110 2.38, N103 2.42, N70 2.63"}, "bader_charges_e": {"Si62": 3.08, "N110": -1.15, "Hf122": 2.5}, "gap_eV": {"r²SCAN+rVV10": 3.77, "HSE06-D3(BJ)": 4.79}, "dipole_e_Å": -0.84}, {"state": "the surface without what leaves", "energy_eV": 0.7, "bonded_neighbours_Å": {"Si62": "N68 1.62, N94 1.67, N56 1.69"}, "bader_charges_e": {"Si62": 3.09}, "gap_eV": {"r²SCAN+rVV10": 3.97, "HSE06-D3(BJ)": 4.68}, "dipole_e_Å": 0.24}], "notes_on_the_results": {"doubts": ["The search met a form of the layer that lies 0.46 eV below the one that it was given, and its energies count from that."]}}], "rates": {"celsius": [150, 250, 350], "gas_pressure_Pa": 10, "log10_collisions_with_a_site_per_second": [4.2, 4.1, 4.1], "the_whole_molecule": {"vibrations": "estimated", "entropy_of_adsorption_J_per_mol_K_at_250_C_and_1_bar": -209, "desorption": {"log10_prefactor_per_second_at_250_C": 18.8, "arrhenius_activation_energy_eV_at_250_C": {"r²SCAN+rVV10": 2.71, "rev-vdW-DF2": 2.43, "optB88-vdW": 2.69, "HSE06-D3(BJ)": 2.94, "ωB97M-V": 2.92}, "log10_rate_constant_per_second": {"r²SCAN+rVV10": [-13.5, -7.3, -3.1], "rev-vdW-DF2": [-10.2, -4.6, -0.9], "optB88-vdW": [-13.2, -7.1, -2.9], "HSE06-D3(BJ)": [-16.3, -9.6, -5.0], "ωB97M-V": [-16.0, -9.4, -4.9], "spread": [6.1, 5.0, 4.1]}}, "log10_share_of_sites_taken_if_it_did_not_react": {"r²SCAN+rVV10": [0.0, 0.0, 0.0], "rev-vdW-DF2": [0.0, 0.0, 0.0], "optB88-vdW": [0.0, 0.0, 0.0], "HSE06-D3(BJ)": [0.0, 0.0, 0.0], "ωB97M-V": [0.0, 0.0, 0.0], "spread": [0.0, 0.0, 0.0]}}, "reactions": [{"equation": "N–H* + HfCl₄ → N–HfCl₃* + HCl"}, {"equation": "[C₄H₁₁N]* + HfCl₄ → [C₄H₁₁N]·HfCl₄, where the inhibitor's group is in square brackets", "vibrations": "estimated", "over_its_transition_state_from_the_bound_molecule": {"log10_prefactor_per_second_at_250_C": 13.1, "log10_rate_constant_per_second": {"r²SCAN+rVV10": [-15.4, -9.9, -6.2], "rev-vdW-DF2": [-13.7, -8.6, -5.1], "optB88-vdW": [-14.3, -9.1, -5.5], "HSE06-D3(BJ)": [-15.6, -10.1, -6.4], "ωB97M-V": [-15.2, -9.8, -6.1], "spread": [1.9, 1.5, 1.3]}}, "log10_rate_per_site_per_second_if_it_were_the_only_reaction": {"r²SCAN+rVV10": [-19.7, -11.9, -6.8], "rev-vdW-DF2": [-15.8, -9.0, -5.1], "optB88-vdW": [-19.7, -11.9, -6.7], "HSE06-D3(BJ)": [-23.5, -15.0, -9.2], "ωB97M-V": [-22.1, -13.9, -8.3], "spread": [7.7, 6.0, 4.1]}}]}}, "run_times": ["annealing of the layer with the learned potential PET-MAD and D3(BJ), 2 runs (121 to 137 atoms): 511 to 518 s each on 16 vCPUs (AMD EPYC).", "search for the precursor's poses on the layer with the learned potential PET-MAD and D3(BJ), 2 runs (126 to 142 atoms): 503 to 778 s each on 16 vCPUs (AMD EPYC).", "search for the precursor's reaction in the layer with the learned potential PET-MAD and D3(BJ), 4 runs (126 to 142 atoms): 1,876 to 2,644 s each on 16 vCPUs (AMD EPYC, Intel Xeon).", "r²SCAN+rVV10 relaxation of a molecule in the DFT code, with the learned potential PET-MAD choosing the steps, 2 runs (2 to 5 atoms): 12 to 25 s each on 8 vCPUs (AMD EPYC).", "r²SCAN+rVV10 single point of a molecule in the DFT code, with a search for lower electronic states, 2 runs (2 to 5 atoms): 12 to 30 s each on 8 vCPUs (AMD EPYC).", "r²SCAN+rVV10 relaxation, with the learned potential PET-MAD choosing the steps, 21 runs (105 to 142 atoms): 16 to 174 s each on 16 vCPUs (AMD EPYC, Intel Xeon).", "anneals by molecular dynamics, and relaxations with a learned potential, and not DFT, 6 runs (126 to 142 atoms): 53 to 185 s each on one shared H100.", "r²SCAN+rVV10 single point, with a search for lower electronic states, 16 runs (105 to 142 atoms): 31 to 295 s each on 16 vCPUs (AMD EPYC, Intel Xeon).", "r²SCAN+rVV10 held relaxation, with the learned potential PET-MAD choosing the steps, 4 runs (126 to 142 atoms): 23 to 36 s each on 16 vCPUs (AMD EPYC).", "r²SCAN+rVV10 search for a saddle in the DFT code, with the learned potential PET-MAD choosing the steps, 4 runs (126 to 142 atoms): 47 to 150 s each on 16 vCPUs (AMD EPYC, Intel Xeon).", "r²SCAN+rVV10 relaxation of a molecule in the DFT code, with the learned potential PET-MAD choosing the steps, 2 runs (21 atoms): 38 to 102 s each on 16 vCPUs (AMD EPYC, Intel Xeon).", "r²SCAN+rVV10 single point of a molecule in the DFT code, with a search for lower electronic states, 2 runs (21 atoms): 40 to 44 s each on 16 vCPUs (AMD EPYC).", "rev-vdW-DF2 single point, with a search for lower electronic states, 4 runs (121 to 137 atoms): 39 to 79 s each on 16 vCPUs (AMD EPYC, Intel Xeon).", "optB88-vdW single point, with a search for lower electronic states, 4 runs (121 to 137 atoms): 30 to 51 s each on 16 vCPUs (AMD EPYC, Intel Xeon).", "HSE06-D3(BJ) single point, with a search for lower electronic states, 3 runs (121 to 137 atoms): 110 to 539 s each on 16 vCPUs (AMD EPYC, Intel Xeon).", "ωB97M-V single point, with a search for lower electronic states, 4 runs (121 to 137 atoms): 281 to 1,159 s each on 16 vCPUs (AMD EPYC, Intel Xeon).", "rev-vdW-DF2 single point of a molecule in the DFT code, with a search for lower electronic states, 2 runs (2 to 5 atoms): 10 to 24 s each on 8 vCPUs (AMD EPYC).", "optB88-vdW single point of a molecule in the DFT code, with a search for lower electronic states, 2 runs (2 to 5 atoms): 10 to 24 s each on 8 vCPUs (AMD EPYC).", "HSE06-D3(BJ) single point of a molecule in the DFT code, with a search for lower electronic states, 2 runs (2 to 5 atoms): 10 to 21 s each on 8 vCPUs (AMD EPYC).", "ωB97M-V single point of a molecule in the DFT code, with a search for lower electronic states, 2 runs (2 to 5 atoms): 26 to 46 s each on 8 vCPUs (AMD EPYC).", "rev-vdW-DF2 single point of a molecule in the DFT code, with a search for lower electronic states, 2 runs (21 atoms): 36 to 77 s each on 16 vCPUs (Intel Xeon).", "optB88-vdW single point of a molecule in the DFT code, with a search for lower electronic states, 2 runs (21 atoms): 22 to 24 s each on 16 vCPUs (AMD EPYC).", "HSE06-D3(BJ) single point of a molecule in the DFT code, with a search for lower electronic states, 2 runs (21 atoms): 41 to 122 s each on 16 vCPUs (AMD EPYC, Intel Xeon).", "ωB97M-V single point of a molecule in the DFT code, with a search for lower electronic states (21 atoms): 103 s on 16 vCPUs (AMD EPYC).", "rev-vdW-DF2 single points on 6 structures in the DFT code, with a search for lower electronic states, 2 runs (126 to 142 atoms): 634 to 696 s each on 16 vCPUs (Intel Xeon).", "optB88-vdW single points on 6 structures in the DFT code, with a search for lower electronic states, 2 runs (126 to 142 atoms): 180 to 205 s each on 16 vCPUs (AMD EPYC).", "HSE06-D3(BJ) single points on 6 structures in the DFT code, with a search for lower electronic states (142 atoms): 3,077 s on 16 vCPUs (Intel Xeon).", "ωB97M-V single points on 6 structures in the DFT code, with a search for lower electronic states, 2 runs (126 to 142 atoms): 2,861 to 8,310 s each on 16 vCPUs (AMD EPYC, Intel Xeon).", "HSE06-D3(BJ) single point, with a search for lower electronic states (121 atoms): 15 s on one H100.", "ωB97M-V single point of a molecule in the DFT code, with a search for lower electronic states (21 atoms): 34 s on one H100.", "HSE06-D3(BJ) single points on 6 structures in the DFT code, with a search for lower electronic states (126 atoms): 97 s on one H100."]}